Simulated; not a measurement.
{"formula": "Sc4As3S", "space_group": "Cmmm", "property": "relaxed structure and formation energy", "method": {"name": "r²SCAN", "program": "dft", "known_error": "On compounds other than oxides and halides in our tests, it missed measured formation enthalpies by 0.06 eV per atom and volumes by 1.6% on average. Its competing phases and elements may have used any of our builds. Put on one zero, their energies agreed within 0.13 meV per atom in nine of ten, but about one magnetic run in fifty ended in another state."}, "notes": ["A learned potential took the relaxation's first steps, and DFT finished it. No distortion of lower symmetry was looked for, except any that an order of spins or orbitals brings, so the crystal may be unstable against one.", "The hull is built from a list of measured and predicted phases of these elements, in the same method. Most of those were relaxed by a learned potential and then loosely by DFT, which in a few left the potential's cell as it was.", "In our tests the cohesive energies of 22 transition metals missed by 0.4 eV per atom on average, and a compound carries its elements' errors in proportion.", "The states at the Fermi level are averaged over about 0.1 eV.", "A label such as Sc1 counts that element's sites, in the structure's order.", "The formation energy is relative to hcp Sc (ferromagnetic in r²SCAN, unlike the real metal; the moments lower that metal by about 40 meV per Sc atom), black As (not its usual form) and orthorhombic S₈.", "Our list of phases has no other structure of this formula, so none was compared."], "values": {"formation_energy_eV_per_atom": -1.75, "energy_above_hull_meV_per_atom": 3, "cohesive_energy_eV_per_atom": 5.21, "band_gap_eV": 0.0, "states_at_fermi_level_per_eV_per_atom": 0.23, "unenhanced_sommerfeld_coefficient_mJ_per_K2_per_mol_of_atoms": 0.55, "density_g_per_cm3": 4.57, "volume_Å3_per_atom": 19.83, "magnetic_order": "none", "dimensions_of_bonding": 3, "is_polar": false, "nearest_neighbours_Å": {"Sc–As": 2.7, "Sc–S": 2.7}, "neighbours": {"Sc1": "4 As at 2.70 Å and 2 S at 2.71 Å [ScAs₄S₂ octahedron]", "Sc2": "1 S at 2.70 Å and 5 As at 2.71 Å [ScSAs₅ octahedron]", "As1": "6 Sc (4 at 2.70 and 2 at 2.71 Å)", "As2": "6 Sc (2 at 2.70 and 4 at 2.71 Å)", "S": "6 Sc (2 at 2.70 and 4 at 2.71 Å)"}, "shortest_distances_of_other_pairs_Å": {"Sc–Sc": 3.82}, "lowest_mixture_of_other_formulas": [{"formula": "Sc5As4S", "space_group": "I4/m", "share_of_atoms": 0.625, "formation_energy_eV_per_atom": -1.726, "structure_is_by_analogy": true}, {"formula": "Sc3As2S", "space_group": "Immm", "share_of_atoms": 0.375, "formation_energy_eV_per_atom": -1.797, "structure_is_from": "OQMD"}], "energy_above_that_mixture_meV_per_atom": 3}, "structure": {"cell": {"a": 7.663, "b": 10.818, "c": 3.827}, "sites": [["Sc", "4g", 0.2505, 0, 0], ["Sc", "4j", 0, 0.2499, 0.5], ["As", "2c", 0.5, 0, 0.5], ["As", "4e", 0.25, 0.25, 0], ["S", "2d", 0, 0, 0.5]], "relaxed_in": "r²SCAN", "before_relaxation": {"source": "a calculated one from the Alexandria database", "space_group": "Cmmm", "cell": {"a": 7.676, "b": 10.837, "c": 3.838}, "sites": [["Sc", "4g", 0.2492, 0, 0], ["Sc", "4j", 0, 0.2493, 0.5], ["As", "2c", 0.5, 0, 0.5], ["As", "4e", 0.25, 0.25, 0], ["S", "2d", 0, 0, 0.5]]}}, "notes_on_the_results": {"notes": ["Through its 4 As and 2 S, Sc1 shares edges with 12 Sc, and corners with 6 Sc (Sc–As/S–Sc 180°). Through its 5 As and 1 S, Sc2 shares edges with 12 Sc, and corners with 6 Sc (Sc–S/As–Sc 180°).", "The relaxed crystal is itself among the listed phases, one from Alexandria.", "No lower state came from starting with parallel spins."]}, "run_times": {"relaxation_and_ground_state": ["The learned potential PET-MAD, first guess at the structure, which DFT may not use (8 atoms): 10 s on 4 vCPUs (Intel Xeon).", "r²SCAN single point, 5 runs (8 atoms): from 7 s (224 k-points, light settings) to 34 s (224 k-points, spin-polarised, light settings) on 4 vCPUs, summing to 81 s.", "r²SCAN relaxation (8 atoms, 240 k-points, 5 steps): 12 s on 4 vCPUs (AMD EPYC 9R45).", "r²SCAN single point with band energies (8 atoms, 250 k-points, bands at 246 k-points): 37 s on 4 vCPUs (Intel Xeon Platinum 8488C).", "Together these used 9.3 vCPU-minutes."]}}